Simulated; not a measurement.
{"formula": "Ni2B", "space_group": "I4/mcm", "property": "electron–phonon coupling and superconductivity", "method": {"name": "Harmonic phonons and their coupling to the electrons by linear response in r²SCAN, without spin–orbit coupling, and then the isotropic Eliashberg equations, with an assumed μ* of 0.13, the conventional value (arXiv:cond-mat/9604124), which we take at the phonons' root mean square energy", "program": "dft", "known_error": "In our tests on 39 superconductors it gave 0.3 to 5.5 times the measured transition temperature, and typically 1.3 times, on 20 its λ was typically 1.5 times the value inferred from experiment, and a few metals that hardly superconduct, or don't, got transitions of up to 12 K."}, "notes": ["The mesh of phonons stands for a supercell 12 Å wide. The electrons' smearing of 0.4 eV, with which the phonons were calculated, can hide a weak charge-density wave. For the sums over the Fermi surface, the phonons and their coupling were interpolated onto a much denser mesh.", "A transition temperature of zero means that none was found down to 0.1 K."], "caution": "Some of these results are doubtful; see the notes after them.", "values": {"electron_phonon_coupling_lambda": 0.21, "lambda_by_the_element_that_moves": {"Ni": 0.16, "B": 0.05}, "three_lowest_branches_share_of_lambda_percent": 26, "most_strongly_coupled_share_of_the_zone_that_gives_half_of_lambda_percent": 43, "superconducting_temperature_K": 0.0, "superconducting_temperature_at_other_mu_star_K": {"0.10": 0, "0.16": 0}, "superconducting_temperature_anisotropic_K": 0.0, "sommerfeld_coefficient_with_phonon_enhancement_mJ_per_K2_per_mol_of_formula_units": 4.9, "states_of_both_spins_at_fermi_level_per_eV_per_atom": 0.57, "plasma_energy_eV": 5.1, "root_mean_square_fermi_speed_1e6_m_per_s": 0.38, "coupling_weighted_logarithmic_mean_phonon_energy_meV": 28, "coupling_weighted_root_mean_square_phonon_energy_meV": 36, "lambda_times_mean_square_phonon_energy_meV2": 270, "phonon_energy_below_which_half_of_lambda_lies_meV": 26, "highest_phonon_energy_meV": 70}, "structure": {"cell": {"a": 4.927, "c": 4.215}, "sites": [["Ni", "8h", 0.169, 0.669, 0], ["B", "4a", 0, 0, 0.25]], "relaxed_in": "r²SCAN", "starting_structure": "a measured one from the Crystallography Open Database"}, "ground_state": {"method": "r²SCAN", "program": "dft", "energy_above_hull_meV_per_atom": 0, "magnetic_order": "none"}, "notes_on_the_results": {"notes": ["With an eighth of the points on the mesh for the Fermi surface, λ comes out 2% higher. The full mesh's density of states is within 3% of the converged one. The phonons' own mesh wasn't refined. The phonons were calculated directly at none of the wavevectors that would double the primitive cell, so an instability there could be missed.", "The remaining notes are on the crystal's structure and ground state.", "Learned potentials relaxed some other structures of this formula and put them higher, and DFT didn't calculate them, so one may still be lower."]}, "run_times": {"this_property": ["r²SCAN single point, 2 runs (6 atoms): 4 s (192 k-points) and 16 s (12×12×12 k-mesh) on 4 vCPUs (Intel Xeon).", "r²SCAN relaxation (6 atoms, 9×9×9 k-mesh, 2 steps): 7 s on 4 vCPUs (AMD EPYC).", "r²SCAN DFPT electron–phonon coupling with its ground state, Boltzmann resistivity and Eliashberg equations (6 atoms, 9×9×9 k-mesh, 3×3×3 q-mesh, 20×20×20 fine k- and q-mesh): 42 min on 60 vCPUs (Intel Xeon).", "Together these used 42 vCPU-hours."]}}